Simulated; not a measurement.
{"formula": "TlCu2TeCl8", "space_group": "P-1", "property": "effective masses", "method": {"name": "r²SCAN+rVV10 without spin–orbit coupling or phonons, as the bare bands' conductivity masses, averaged over each edge's carriers at 300 K", "program": "The DFT code and BoltzTraP2 26.3.1", "known_error": "We have no test on magnets, whose masses depend strongly on the functional."}, "notes": ["A carrier's mass is the harmonic mean over directions.", "The distance to the next band is the least at one k-point, among the states within 0.1 eV of the edge.", "A density-of-states mass is that of one band with both spins which would hold as many carriers.", "The moments are held in their order, which a real crystal may have lost at 300 K. Another order, even of nearly the same energy, can halve or double a heavy mass.", "Coordinates of k are in the reciprocal axes of the conventional cell.", "The remaining notes are on the crystal's structure and ground state.", "r²SCAN binds monovalent Cu in halides too weakly against divalent Cu and the metal, by 0.3 to 0.5 eV for each Cu atom in our tests against measurement. So it makes the real CuCl, CuBr and CuI unstable, and halides with less Cu too stable.", "Without a U, the gap in r²SCAN+rVV10 of a compound with moments on an open d shell can be several times too narrow.", "r²SCAN+rVV10 can choose the wrong magnetic order, or give one to a crystal that really has none."], "caution": "Some of these results are doubtful; see the notes after them.", "structure": {"cell": {"a": 6.531, "b": 6.273, "c": 7.518, "alpha": 79.66, "beta": 92.6, "gamma": 99.76}, "sites": [["Tl", "1a", 0, 0, 0], ["Cu", "2i", 0.4198, 0.8499, 0.175], ["Te", "1g", 0, 0.5, 0.5], ["Cl", "2i", 0.1352, 0.4196, 0.2151], ["Cl", "2i", 0.248, 0.8734, 0.4246], ["Cl", "2i", 0.2883, 0.3261, 0.6886], ["Cl", "2i", 0.4242, 0.7905, 0.8949]], "relaxed_in": "r²SCAN+rVV10", "starting_structure": "a calculated one from the Alexandria database"}, "values": {"electron_mass_mₑ": 2.3, "electron_masses_by_direction_mₑ": {"at 6° from [11−1]": 0.9, "at 22° from [1−1−1]": 8.7, "at 11° from [101]": 13}, "electron_density_of_states_mass_mₑ": 2.5, "effective_density_of_conduction_states_at_300_K_per_cm3": 9.9e+19, "conduction_bottom_at": "zone-boundary point k = (0.5, −0.5, 0)", "distance_to_the_next_conduction_band_of_its_spin_eV": 1.74, "distance_to_the_conduction_bottom_of_the_other_spin_eV": 1.79, "hole_mass_mₑ": 1.5, "hole_masses_by_direction_mₑ": {"along [11−1]": 0.54, "at 18° from [1−11]": 7.5, "at 14° from [011]": 17}, "hole_density_of_states_mass_mₑ": 3.3, "effective_density_of_valence_states_at_300_K_per_cm3": 1.5e+20, "valence_top_at": "zone-boundary point k = (0, 0.5, 0.5)", "distance_to_the_next_valence_band_of_its_spin_eV": 0.32, "distance_to_the_valence_top_of_the_other_spin_eV": 0.43}, "ground_state": {"method": "r²SCAN+rVV10", "program": "dft", "energy_above_hull_meV_per_atom": 63, "magnetic_order": "ferromagnetic", "kind_of_order_is_decided_in_this_method": false}, "notes_on_the_results": {"notes": ["The gap of these bands, 0.20 eV, is well under HSE06's, 0.71, but HSE06 can overstate the gaps of such compounds, so either may be the nearer.", "The remaining notes are on the crystal's structure and ground state.", "The crystal's strongest bonds, judged by their lengths, formed layers before its relaxation, and now form a three-dimensional network.", "The magnetic order is undecided, since the lowest states are too close to rank with confidence."]}, "run_times": {"this_property": ["r²SCAN+rVV10 single point with band energies, 5 runs (12 atoms, 144 k-points, spin-polarised): from 21 s (bands at 320 k-points) to 70 s (bands at 303 k-points) on 16 vCPUs, summing to 4.0 min.", "BoltzTraP2, band interpolation and Boltzmann transport (12 atoms, 4 bands, 626 irreducible k-points): 7 s on 4 vCPUs (AMD EPYC).", "Together these used 64 vCPU-minutes."]}}